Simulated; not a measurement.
{"formula": "BaCoPuO6", "space_group": "P-31c", "property": "magnetic ground state among collinear orders", "method": {"name": "r²SCAN+U (U = 2.3 eV on Co)", "program": "dft", "known_error": "On oxides and halides with a U in our tests, it told rightly whether a magnet has a net moment or is an antiferromagnet in 158 of 184, missed measured ordered moments by 0.3 μB on average, and gave an order to 10 of 11 that really have none."}, "notes": ["The moments are spins alone, and a site's is that within a sphere whose radius is about 0.4 of its atom's shortest bond.", "The values with spin–orbit coupling rest on a further run, with no atom moved and the spins started along c. All the others leave it out. A small change in an actinide's spin doesn't show that the coupling matters little.", "A partly filled 5f shell has several states in r²SCAN, and a calculation can end in one that is up to 0.1 eV per atom above the lowest, with another gap and another ranking of the magnetic orders.", "The moments on plutonium are the spins alone, without the orbital moment, which opposes the spin and is usually as large or larger. The real moments on plutonium, and their order, may be quite different, or they may vanish.", "r²SCAN puts the filled 5f levels of plutonium too high and the empty ones too low, so the real gap may be much wider than r²SCAN's, as it was by 1.5 to 2 eV in our tests of three dioxides.", "With spin–orbit coupling a gap in r²SCAN+U is usually too narrow, so it needn't be nearer the real one than the gap without."], "caution": "Some of these results are doubtful; see the notes after them.", "values": {"magnetic_order": "ferromagnetic", "kind_of_order_is_decided_in_this_method": false, "net_moment_μB_per_formula_unit": 1.0, "magnetisation_T": 0.086, "site_moments_μB": {"Pu": 1.2, "O": -0.07}, "with_spin_orbit": {"sizes_of_spin_moments_μB": {"Pu": 1.09}, "net_spin_moment_μB_per_formula_unit": 0.96}, "without_it_on_the_same_k_points": {"sizes_of_spin_moments_μB": {"Pu": 1.2}, "net_spin_moment_μB_per_formula_unit": 1.0}, "list_of_orders": [{"order": "spins opposed in none of the Pu–Pu pairs at 5.14 Å and all at 6.63 Å", "energy_meV_per_magnetic_atom": 0.0}, {"order": "parallel spins", "energy_meV_per_magnetic_atom": 0}, {"order": "spins opposed in none of the Pu–Pu pairs at 5.14 Å and half at 6.63 Å", "energy_meV_per_magnetic_atom": 0.0}, {"order": "spins opposed in 2/3 of the Pu–Pu pairs at 5.14 Å and 1/3 at 6.63 Å", "energy_meV_per_magnetic_atom": 0.3}]}, "structure": {"cell": {"a": 5.14, "c": 11.853}, "sites": [["Ba", "2b", 0, 0, 0], ["Co", "2c", "1/3", "2/3", 0.25], ["Pu", "2d", "2/3", "1/3", 0.25], ["O", "12i", 0.0121, 0.376, 0.1575]], "relaxed_in": "r²SCAN+U (U = 2.3 eV on Co)", "starting_structure": "a calculated one from the Alexandria database"}, "ground_state": {"method": "r²SCAN+U", "program": "dft", "energy_above_hull_meV_per_atom": 91}, "notes_on_the_results": {"notes": ["By their coarse meshes of k-points, the list's energies can be several meV off.", "The lowest orders that were compared lie within 1 meV per magnetic atom of each other, so in this method the crystal would order only below about 10 K, if at all, unless other pairs of spins couple more strongly.", "The magnetic order is undecided, since the lowest states are too close to rank with confidence. One of them has opposed spins and no net moment, and the values are for another.", "This is the lowest state found from 12 collinear starts. The list's distances and energies, per Pu, are from rougher runs with fewer k-points, on the structure relaxed from parallel spins. With the full k-points, and relaxed only where that promised a gain, the best other state lies within 0.1 meV per Pu of it. The list leaves out further states, from +0.3 up.", "A run that starts from free atoms' orbitals, with high parallel spins, ends instead in another insulating state with moments of 2.9 μB. That lies 74 meV per atom above the lowest state that a search of the orbitals finds, with both on a starting guess that a learned potential had relaxed and DFT hadn't."]}}